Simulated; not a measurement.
{"formula": "Nb2NiRuSn2", "space_group": "I-42d", "property": "point defect", "of": {"defect": "C on Sn's site"}, "method": {"name": "DD-RSH-CAM supercell at one k-point, with the atoms held where r²SCAN left them after a search in PBEsol, and corrected for its size", "program": "VASP 6.6.1, with our DFT code for the band gap and the permittivities, our DFT code for the step to the valence-band top, and pydefect 0.10.1 for the correction", "known_error": "This sort of defect wasn't checked systematically, but donors' levels deeper than 0.1 eV were 0.4 eV from measured ones on average, and anion vacancies' 0.2 eV. Any check of this hybrid's levels against measurement, here or in the notes, used r²SCAN's step from the supercell's highest filled level to the valence-band top. None was repeated with the hybrid's own step, which is used here. That step is calculated in our DFT code, and is taken to be the same in VASP."}, "notes": ["Charges from +4 to −2 were calculated, in a supercell of 60 atoms whose images lie 11.4 Å apart. There, at one mean-value k-point, away from Γ, VASP relaxed 26 defect structures with PBEsol, and then, with r²SCAN, the best at each charge that the defect held. A relaxation stops, often at its first step in the second functional, once it is predicted to gain under 4 meV more in the first or 8 meV in the second, and that gain is counted. One that runs out of steps may have up to 50 meV left. The size correction (after Kumagai and Oba) uses a static permittivity of 35 to 36 by axis.", "An electron that might trap itself beside it wasn't sought. Only the nearest neighbours are listed, so longer bonds may be left out.", "The remaining notes are on the crystal's structure and ground state.", "In an intermetallic compound, boride, carbide or silicide of a transition metal, the gap in r²SCAN can be too wide as well as too narrow."], "caution": "Some of these results are doubtful; see the notes after them.", "values": {"host_band_gap_eV": 0.29, "stable_charges": null, "transition_levels": [{"charges": "+4/+3", "above_valence_band_eV": 0.04, "below_conduction_band_eV": 0.25}, {"charges": "+3/0", "above_valence_band_eV": null, "below_conduction_band_eV": null}]}, "structure": {"cell": {"a": 6.085, "c": 12.134}, "sites": [["Nb", "8d", 0.2532, 0.25, 0.125], ["Ni", "4a", 0, 0, 0], ["Ru", "4b", 0, 0, 0.5], ["Sn", "8d", 0.7626, 0.25, 0.125]], "relaxed_in": "r²SCAN", "starting_structure": "a calculated one from the Open Quantum Materials Database"}, "ground_state": {"method": "r²SCAN", "program": "our DFT code", "energy_above_hull_meV_per_atom": 0, "magnetic_order": "none"}, "notes_on_the_results": {"notes": ["VASP then ran DD-RSH-CAM on five of the defect's structures and on the perfect cell, with the atoms held. Those are the states that were stable in r²SCAN or might become so, and the hybrid hasn't tested any other charge. The valence-band top is the perfect cell's highest level, moved by DD-RSH-CAM's own step from its k-point to the true top, and the gap of 0.3 eV is DD-RSH-CAM's by our DFT code. These values leave out spin–orbit coupling, which hardly changes the ground state's gap. The step from the perfect cell's highest filled level to the valence-band top is 0.20 eV, by two DD-RSH-CAM runs in our DFT code on r²SCAN's structures: the perfect supercell at its one k-point, and the crystal's own cell on a k-mesh. Having only one k-point shifts that level, usually downwards through the exact exchange, and counting the step from it cancels that error. DD-RSH-CAM's share of exact exchange falls from 100% at short range to 4% at long range, which is the inverse of the crystal's electronic permittivity, and is half way between at 0.3 Å. Where a band edge is made of d levels whose shell isn't full, DD-RSH-CAM's gap can be far too wide: by 1 to 3 eV in the monoxides from MnO to NiO (Liu et al., 2020, J. Phys.: Condens. Matter 32, 015502). In our tests it is 0.7 eV too wide in TiO₂, whose shell is empty, and in LiCoO₂, whose cobalt has no moment, it is 6.5 eV where HSE06 gives 4.2.", "The study in r²SCAN has these doubts. The closed shell at a charge of +2 came out unstable beside a stable open one, from whose structure it wasn't started. So a lower form or spin of it may have been missed, and its energy and levels aren't settled. That charge may be the lowest in mid-gap, so the energy there isn't settled. The hybrid ran only on its structures, so a level beside a charge of +2 isn't settled here either.", "As the Fermi level rises through the gap, the defect's charge seems to go from +4 to +3, then 0. (+4/+3) lies 0.04 eV above the valence-band top and 0.25 eV below the conduction-band bottom. (+3/0) isn't settled, and came out 0.11 eV above the valence-band top and 0.19 eV below the conduction-band bottom. It takes more than one electron at once (negative U), and there the charge +2 lies 0.10 eV higher and +1 lies 0.13 eV higher. No negative state was found to be stable in the gap.", "Counting from the valence-band top, the study from r²SCAN's energies, in HSE06's gap of 0.6 eV, has (+4/+3) at 0.26 eV; (+3/0) at 0.32 eV. That puts (+4/+3) 0.31 eV and (+3/0) 0.25 eV below HSE06's conduction-band bottom. Not all of that study's levels are settled.", "At a charge of 0, it has 2 Ru at 2.14 Å, 3 Nb at 2.54 to 2.68 Å and 1 Ni at 2.56 Å, where Sn had 2 Ni at 2.59 Å, 2 Ru at 2.68 Å and 6 Nb at 2.99 to 3.10 Å (of which 3 Nb are now 3.31 to 3.51 Å away and 1 Ni is now 3.40 Å away), and lies 0.8 Å off the site. At a charge of +3, with one unpaired electron and 70% of the atoms' spin on one Ni, four Nb and one Ru, it has 1 Ni at 1.97 Å, 2 Ru at 2.03 to 2.09 Å and 3 Nb at 2.40 to 3.11 Å, where Sn had 2 Ni at 2.59 Å, 2 Ru at 2.68 Å and 6 Nb at 2.99 to 3.10 Å (of which 3 Nb are now 3.34 to 3.72 Å away and 1 Ni is now 3.49 Å away), and lies 0.9 Å off the site, and 2 Ru atoms have moved 0.6 to 0.9 Å towards the defect's site. At a charge of +4, it has 1 Ni at 1.96 Å, 2 Ru at 2.01 to 2.10 Å and 3 Nb at 2.34 to 3.06 Å, where Sn had 2 Ni at 2.59 Å, 2 Ru at 2.68 Å and 6 Nb at 2.99 to 3.10 Å (of which 3 Nb are now 3.37 to 3.90 Å away and 1 Ni is now 3.35 Å away), and lies 0.9 Å off the site, and one Ru atom has moved 1.0 Å towards the defect's site.", "That near the valence-band top, and at so high a charge, (+4/+3) and (+3/0) may not lie in the gap at all, given the error of the correction for the cell's size."]}, "run_times": {"this_property": ["Our DFT code, r²SCAN DFPT permittivity and Born charges with their ground state (12 atoms, 200 k-points, further k-points of its own for the field's response): 36 s on 16 vCPUs (AMD EPYC).", "Our DFT code, RPA@r²SCAN dielectric matrix at one q-point with its ground state (12 atoms, 4 k-points, 937 empty bands, 150 eV screening cutoff): 28 s on 16 vCPUs (Intel Xeon).", "Our DFT code, DD-RSH-CAM single point (12 atoms, 75 k-points): 63 s on 16 vCPUs (AMD EPYC).", "Our DFT code, DD-RSH-CAM's screened stand-in single point with band energies (12 atoms, 75 k-points, bands at 5 k-points): 2.9 min on 16 vCPUs (Intel Xeon).", "Our DFT code, r²SCAN single point (12 atoms, 75 k-points): 10 s on 4 vCPUs (AMD EPYC).", "Our DFT code, HSE06 single point with band energies (12 atoms, 75 k-points, bands at 5 k-points): 2.4 min on 16 vCPUs (AMD EPYC).", "Our DFT code, r²SCAN single point with band energies (12 atoms, 75 k-points, bands at 4 k-points): 8 s on 4 vCPUs (AMD EPYC).", "Our DFT code, r²SCAN DFPT Γ-point phonons, permittivity and Born charges with their ground state (12 atoms, 200 k-points, further k-points of its own for the field's response): 2.6 min on 16 vCPUs (AMD EPYC).", "pydefect, finite-size charge corrections, 32 runs: 2 to 4 s each on 4 vCPUs (AMD EPYC), summing to 76 s.", "Our DFT code, DD-RSH-CAM single point of the perfect supercell for the step to the valence-band top (60 atoms, 1 k-point): 2.9 min on 16 vCPUs (Intel Xeon).", "Our DFT code, DD-RSH-CAM single point with band edges for the step to the valence-band top (12 atoms, 100 k-points): 30 s on 16 vCPUs (Intel Xeon).", "Its runs, timed or not, include those on the perfect crystal, and the semilocal search for the defect's structures."]}}